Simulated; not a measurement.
{"formula": "Rb3CuTe2", "space_group": "R-3c", "property": "band gap", "method": {"name": "HSE06, without phonons or spin–orbit coupling, but for the values that name the coupling", "program": "dft", "known_error": "In our tests on 80 compounds of Cu or Ag, HSE06 missed the measured gap by 0.35 eV on average, and was usually too narrow."}, "notes": ["The change that spin–orbit coupling makes to the gap is from HSE06 made self-consistent with it.", "Coordinates of k are in the reciprocal axes of the conventional cell."], "values": {"band_gap_eV": 2.8, "gap_type": "indirect", "valence_top_at": "zone-boundary point k = (0, 0.5, 1)", "conduction_bottom_at": "Γ", "least_direct_gap_eV": 2.86, "least_direct_gap_at": "Γ", "band_gap_with_spin_orbit_eV": 2.63, "least_direct_gap_with_spin_orbit_eV": 2.66}, "structure": {"cell": {"a": 9.825, "c": 19.103}, "sites": [["Rb", "18e", 0.288, 0, 0.25], ["Cu", "6b", 0, 0, 0], ["Te", "12c", 0, 0, 0.1267]], "relaxed_in": "r²SCAN+rVV10", "starting_structure": "a calculated one from the Alexandria database"}, "ground_state": {"method": "r²SCAN+rVV10", "program": "dft", "energy_above_hull_meV_per_atom": 57, "band_gap_eV": 2.19, "band_gap_with_spin_orbit_eV": 2.05, "magnetic_order": "none"}, "run_times": {"this_property": ["HSE06 single point with band energies, 2 runs (12 atoms): 20 s (9 k-points, bands at 2 k-points) and 29 s (3×3×3 k-mesh, bands at 4 k-points) on 16 vCPUs (AMD EPYC).", "HSE06+SOC single point with band energies (12 atoms, 9 k-points, bands at 2 k-points): 87 s on 32 vCPUs (Intel Xeon).", "Together these used 59 vCPU-minutes."]}}